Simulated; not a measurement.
{"material": "amorphous Lu₀.₈Si₀.₂O₁.₆ on GaN", "family": "amorphous insulators on GaN and silicon carbide", "design": {"channel": "GaN", "host": "Lu", "guest": "Si", "share": 0.2, "nitrogen": 0}, "what": "one periodic stack of amorphous Lu₀.₈Si₀.₂O₁.₆ and GaN(0001), with two interfaces", "formula": "Ga120Lu32H18N120O73Si8", "method": "Quenched from the melt with the learned potential PET-MAD, and partly relaxed in r²SCAN with the channel's inner planes held. The barriers use this stack's line-up, HSE06 edges for the channel, and dielectric-dependent PBE0 edges for the vibrating glass. The channel is two mirrored halves, whose backs are capped with hydrogen and face each other across a gap.", "check_against_measurements": {"summary": "Barriers for holes were compared with 18 photoemission values from three groups, mostly of simple oxides on GaN. A change of insulator within one group's values was 0.63 eV off, against 1.03 eV for predicting no change, but among the metal oxides alone it was hardly better than predicting no change. Barriers for electrons failed the same check (1.6 eV off, no better than no change), and oxynitrides, the interface's own dipole and the other properties are unchecked.", "properties": {"barrier for holes": {"bar": "missed, with an error in a change of 0.63 eV, where 0.5 was allowed and predicting no change gives 1.03", "least_change_taken_as_resolved": "0.65 eV"}}, "failed": {"barrier for electrons": "an error in a change of 1.63 eV, against a bar of 0.50 and 1.60 for predicting no change"}}, "known_limit": "Against 12 measured cases on GaN and SiC, ten of this method's conduction edges were within about 0.8 eV, as often high as low. MgO's was about 3 eV too low, and that of an oxide of Al and Ti 1.5 eV too high. So a change in the barrier for electrons between insulators was no better than predicting none.", "caveats": ["By our own rule, a cell is partly crystallised if its cations' strongest Bragg peak is over half a perfect crystal's. Glassy ones have 0.15 to 0.4 of it, and some lie between.", "The hybrid's gaps of these glasses can miss those of real films by about 2 eV either way. Silica's is 9.9 eV against a measured 8.9 (Afanas'ev and Stesmans, 2000), and MgO's barriers on GaN are 2.3 eV for holes and 0.1 for electrons, against a measured 1.2 and 2.8 (Supardan and colleagues, 2019)."], "quench_ps": 13.8, "partly_crystallised": false, "strongest_bragg_peak_of_the_cations": 0.216, "barriers_ev": {"electrons": 1.09, "holes": 1.847}, "r2scan_gap_at_one_k_point_ev": 2.252, "largest_force_left_ev_angstrom": 0.302, "structure_from_learned_potential": {"lattice_angstrom": [[9.567, 5.524, 0.0], [-9.567, 5.524, 0.0], [0.0, 0.0, 45.677]], "sites_fractional": [["Ga", 0.0022, 0.5006, 0.6158], ["Ga", 0.1675, 0.8347, 0.615], ["Ga", 0.0038, 0.0017, 0.6146], ["Ga", 0.1698, 0.3344, 0.615], ["Ga", 0.334, 0.6661, 0.6135], ["Ga", 0.3344, 0.1682, 0.6117], ["Ga", 0.5, 0.4986, 0.6141], ["Ga", 0.668, 0.8299, 0.6141], ["Ga", 0.5002, 0.0033, 0.6125], ["Ga", 0.6682, 0.3336, 0.6092], ["Ga", 0.8331, 0.6645, 0.6142], ["Ga", 0.8333, 0.1661, 0.6133], ["N", 0.1666, 0.6678, 0.6008], ["N", 0.333, 0.9992, 0.5994], ["N", 0.1675, 0.166, 0.5997], ["N", 0.3346, 0.5003, 0.5999], ["N", 0.5028, 0.8365, 0.6007], ["N", 0.4996, 0.3341, 0.5984], ["N", 0.6672, 0.6647, 0.5997], ["N", 0.8353, 0.9981, 0.6003], ["N", 0.6676, 0.1653, 0.5985], ["N", 0.8376, 0.5011, 0.5999], ["N", 0.0004, 0.8328, 0.6009], ["N", 0.001, 0.3349, 0.6007], ["Ga", 0.1664, 0.6668, 0.5579], ["Ga", 0.3329, 0.9994, 0.5569], ["Ga", 0.1662, 0.1666, 0.5572], ["Ga", 0.3334, 0.4996, 0.5575], ["Ga", 0.5006, 0.8337, 0.5575], ["Ga", 0.4992, 0.3339, 0.5563], ["Ga", 0.6667, 0.6662, 0.5573], ["Ga", 0.8338, 0.9994, 0.5576], ["Ga", 0.667, 0.1658, 0.5563], ["Ga", 0.8353, 0.5013, 0.5571], ["Ga", 0.0002, 0.8335, 0.5579], ["Ga", 0.0005, 0.3341, 0.5579], ["N", 0.0, 0.5, 0.5434], ["N", 0.1667, 0.8333, 0.5434], ["N", 0.0, 0.0, 0.5434], ["N", 0.1667, 0.3333, 0.5434], ["N", 0.3333, 0.6667, 0.5434], ["N", 0.3333, 0.1667, 0.5434], ["N", 0.5, 0.5, 0.5434], ["N", 0.6667, 0.8333, 0.5434], ["N", 0.5, 0.0, 0.5434], ["N", 0.6667, 0.3333, 0.5434], ["N", 0.8333, 0.6667, 0.5434], ["N", 0.8333, 0.1667, 0.5434], ["Ga", 0.0, 0.5, 0.5005], ["Ga", 0.1667, 0.8333, 0.5005], ["Ga", 0.0, 0.0, 0.5005], ["Ga", 0.1667, 0.3333, 0.5005], ["Ga", 0.3333, 0.6667, 0.5005], ["Ga", 0.3333, 0.1667, 0.5005], ["Ga", 0.5, 0.5, 0.5005], ["Ga", 0.6667, 0.8333, 0.5005], ["Ga", 0.5, 0.0, 0.5005], ["Ga", 0.6667, 0.3333, 0.5005], ["Ga", 0.8333, 0.6667, 0.5005], ["Ga", 0.8333, 0.1667, 0.5005], ["N", 0.1667, 0.6667, 0.4865], ["N", 0.3333, 1.0, 0.4865], ["N", 0.1667, 0.1667, 0.4865], ["N", 0.3333, 0.5, 0.4865], ["N", 0.5, 0.8333, 0.4865], ["N", 0.5, 0.3333, 0.4865], ["N", 0.6667, 0.6667, 0.4865], ["N", 0.8333, 1.0, 0.4865], ["N", 0.6667, 0.1667, 0.4865], ["N", 0.8333, 0.5, 0.4865], ["N", 0.0, 0.8333, 0.4865], ["N", 1.0, 0.3333, 0.4865], ["Ga", 0.1667, 0.6667, 0.4437], ["Ga", 0.3333, 1.0, 0.4437], ["Ga", 0.1667, 0.1667, 0.4437], ["Ga", 0.3333, 0.5, 0.4437], ["Ga", 0.5, 0.8333, 0.4437], ["Ga", 0.5, 0.3333, 0.4437], ["Ga", 0.6667, 0.6667, 0.4437], ["Ga", 0.8333, 1.0, 0.4437], ["Ga", 0.6667, 0.1667, 0.4437], ["Ga", 0.8333, 0.5, 0.4437], ["Ga", 0.0, 0.8333, 0.4437], ["Ga", 1.0, 0.3333, 0.4437], ["N", 0.0, 0.5, 0.4297], ["N", 0.1667, 0.8333, 0.4297], ["N", 0.0, 0.0, 0.4297], ["N", 0.1667, 0.3333, 0.4297], ["N", 0.3333, 0.6667, 0.4297], ["N", 0.3333, 0.1667, 0.4297], ["N", 0.5, 0.5, 0.4297], ["N", 0.6667, 0.8333, 0.4297], ["N", 0.5, 0.0, 0.4297], ["N", 0.6667, 0.3333, 0.4297], ["N", 0.8333, 0.6667, 0.4297], ["N", 0.8333, 0.1667, 0.4297], ["Ga", 0.0, 0.5, 0.3868], ["Ga", 0.1667, 0.8333, 0.3868], ["Ga", 0.0, 0.0, 0.3868], ["Ga", 0.1667, 0.3333, 0.3868], ["Ga", 0.3333, 0.6667, 0.3868], ["Ga", 0.3333, 0.1667, 0.3868], ["Ga", 0.5, 0.5, 0.3868], ["Ga", 0.6667, 0.8333, 0.3868], ["Ga", 0.5, 0.0, 0.3868], ["Ga", 0.6667, 0.3333, 0.3868], ["Ga", 0.8333, 0.6667, 0.3868], ["Ga", 0.8333, 0.1667, 0.3868], ["N", 0.1667, 0.6667, 0.3728], ["N", 0.3333, 1.0, 0.3728], ["N", 0.1667, 0.1667, 0.3728], ["N", 0.3333, 0.5, 0.3728], ["N", 0.5, 0.8333, 0.3728], ["N", 0.5, 0.3333, 0.3728], ["N", 0.6667, 0.6667, 0.3728], ["N", 0.8333, 1.0, 0.3728], ["N", 0.6667, 0.1667, 0.3728], ["N", 0.8333, 0.5, 0.3728], ["N", 0.0, 0.8333, 0.3728], ["N", 1.0, 0.3333, 0.3728], ["H", 0.3333, 1.0, 0.3505], ["H", 0.1667, 0.1667, 0.3505], ["H", 0.3333, 0.5, 0.3505], ["H", 0.5, 0.8333, 0.3505], ["H", 0.6667, 0.6667, 0.3505], ["H", 0.6667, 0.1667, 0.3505], ["H", 0.8333, 0.5, 0.3505], ["H", 0.0, 0.8333, 0.3505], ["H", 1.0, 0.3333, 0.3505], ["Ga", 0.9936, 0.4981, 0.002], ["Ga", 0.1665, 0.8348, 0.0008], ["Ga", 0.007, 0.0052, 0.0003], ["Ga", 0.164, 0.3369, 0.9992], ["Ga", 0.3302, 0.6691, 0.0017], ["Ga", 0.3335, 0.1698, 0.9988], ["Ga", 0.4946, 0.501, 0.9997], ["Ga", 0.6589, 0.83, 0.0002], ["Ga", 0.5007, 0.0064, 0.9997], ["Ga", 0.6688, 0.3433, 0.9999], ["Ga", 0.8358, 0.6803, 0.9983], ["Ga", 0.8272, 0.157, 0.0015], ["N", 0.1618, 0.6662, 0.0149], ["N", 0.3329, 0.0037, 0.0136], ["N", 0.1699, 0.1734, 0.0137], ["N", 0.3295, 0.5016, 0.0142], ["N", 0.4983, 0.8384, 0.0145], ["N", 0.4974, 0.3349, 0.0138], ["N", 0.6626, 0.6661, 0.0138], ["N", 0.8321, 0.9925, 0.0144], ["N", 0.6674, 0.173, 0.0137], ["N", 0.8326, 0.5102, 0.0139], ["N", 0.0023, 0.8377, 0.0145], ["N", 0.9948, 0.3294, 0.0142], ["Ga", 0.1661, 0.6668, 0.0573], ["Ga", 0.3335, 0.0008, 0.0565], ["Ga", 0.1676, 0.1678, 0.0566], ["Ga", 0.3329, 0.4998, 0.0568], ["Ga", 0.5003, 0.8344, 0.057], ["Ga", 0.4994, 0.3333, 0.0565], ["Ga", 0.6664, 0.6664, 0.0565], ["Ga", 0.8333, 0.9984, 0.057], ["Ga", 0.6667, 0.1677, 0.0567], ["Ga", 0.833, 0.5017, 0.0567], ["Ga", 0.9998, 0.8334, 0.0569], ["Ga", 0.9999, 0.3326, 0.0569], ["N", 0.0, 0.5, 0.0709], ["N", 0.1667, 0.8333, 0.0709], ["N", 0.0, 0.0, 0.0709], ["N", 0.1667, 0.3333, 0.0709], ["N", 0.3333, 0.6667, 0.0709], ["N", 0.3333, 0.1667, 0.0709], ["N", 0.5, 0.5, 0.0709], ["N", 0.6667, 0.8333, 0.0709], ["N", 0.5, 0.0, 0.0709], ["N", 0.6667, 0.3333, 0.0709], ["N", 0.8333, 0.6667, 0.0709], ["N", 0.8333, 0.1667, 0.0709], ["Ga", 0.0, 0.5, 0.1137], ["Ga", 0.1667, 0.8333, 0.1137], ["Ga", 0.0, 0.0, 0.1137], ["Ga", 0.1667, 0.3333, 0.1137], ["Ga", 0.3333, 0.6667, 0.1137], ["Ga", 0.3333, 0.1667, 0.1137], ["Ga", 0.5, 0.5, 0.1137], ["Ga", 0.6667, 0.8333, 0.1137], ["Ga", 0.5, 0.0, 0.1137], ["Ga", 0.6667, 0.3333, 0.1137], ["Ga", 0.8333, 0.6667, 0.1137], ["Ga", 0.8333, 0.1667, 0.1137], ["N", 0.1667, 0.6667, 0.1277], ["N", 0.3333, 1.0, 0.1277], ["N", 0.1667, 0.1667, 0.1277], ["N", 0.3333, 0.5, 0.1277], ["N", 0.5, 0.8333, 0.1277], ["N", 0.5, 0.3333, 0.1277], ["N", 0.6667, 0.6667, 0.1277], ["N", 0.8333, 1.0, 0.1277], ["N", 0.6667, 0.1667, 0.1277], ["N", 0.8333, 0.5, 0.1277], ["N", 0.0, 0.8333, 0.1277], ["N", 1.0, 0.3333, 0.1277], ["Ga", 0.1667, 0.6667, 0.1706], ["Ga", 0.3333, 1.0, 0.1706], ["Ga", 0.1667, 0.1667, 0.1706], ["Ga", 0.3333, 0.5, 0.1706], ["Ga", 0.5, 0.8333, 0.1706], ["Ga", 0.5, 0.3333, 0.1706], ["Ga", 0.6667, 0.6667, 0.1706], ["Ga", 0.8333, 1.0, 0.1706], ["Ga", 0.6667, 0.1667, 0.1706], ["Ga", 0.8333, 0.5, 0.1706], ["Ga", 0.0, 0.8333, 0.1706], ["Ga", 1.0, 0.3333, 0.1706], ["N", 0.0, 0.5, 0.1846], ["N", 0.1667, 0.8333, 0.1846], ["N", 0.0, 0.0, 0.1846], ["N", 0.1667, 0.3333, 0.1846], ["N", 0.3333, 0.6667, 0.1846], ["N", 0.3333, 0.1667, 0.1846], ["N", 0.5, 0.5, 0.1846], ["N", 0.6667, 0.8333, 0.1846], ["N", 0.5, 0.0, 0.1846], ["N", 0.6667, 0.3333, 0.1846], ["N", 0.8333, 0.6667, 0.1846], ["N", 0.8333, 0.1667, 0.1846], ["Ga", 0.0, 0.5, 0.2274], ["Ga", 0.1667, 0.8333, 0.2274], ["Ga", 0.0, 0.0, 0.2274], ["Ga", 0.1667, 0.3333, 0.2274], ["Ga", 0.3333, 0.6667, 0.2274], ["Ga", 0.3333, 0.1667, 0.2274], ["Ga", 0.5, 0.5, 0.2274], ["Ga", 0.6667, 0.8333, 0.2274], ["Ga", 0.5, 0.0, 0.2274], ["Ga", 0.6667, 0.3333, 0.2274], ["Ga", 0.8333, 0.6667, 0.2274], ["Ga", 0.8333, 0.1667, 0.2274], ["N", 0.1667, 0.6667, 0.2415], ["N", 0.3333, 1.0, 0.2415], ["N", 0.1667, 0.1667, 0.2415], ["N", 0.3333, 0.5, 0.2415], ["N", 0.5, 0.8333, 0.2415], ["N", 0.5, 0.3333, 0.2415], ["N", 0.6667, 0.6667, 0.2415], ["N", 0.8333, 1.0, 0.2415], ["N", 0.6667, 0.1667, 0.2415], ["N", 0.8333, 0.5, 0.2415], ["N", 0.0, 0.8333, 0.2415], ["N", 1.0, 0.3333, 0.2415], ["H", 0.3333, 1.0, 0.2638], ["H", 0.1667, 0.1667, 0.2638], ["H", 0.3333, 0.5, 0.2638], ["H", 0.5, 0.8333, 0.2638], ["H", 0.6667, 0.6667, 0.2638], ["H", 0.6667, 0.1667, 0.2638], ["H", 0.8333, 0.5, 0.2638], ["H", 0.0, 0.8333, 0.2638], ["H", 1.0, 0.3333, 0.2638], ["O", 0.0964, 0.2116, 0.7223], ["Si", 0.855, 0.4129, 0.8933], ["O", 0.05, 0.691, 0.8403], ["O", 0.5205, 0.5137, 0.7875], ["O", 0.1566, 0.3399, 0.958], ["O", 0.8628, 0.3834, 0.8586], ["Lu", 0.5373, 0.1345, 0.8073], ["O", 0.0114, 0.0643, 0.7843], ["O", 0.8234, 0.6525, 0.6546], ["O", 0.4153, 0.2346, 0.7823], ["O", 0.667, 0.6768, 0.894], ["O", 0.7539, 0.2615, 0.9084], ["Lu", 0.6704, 0.5461, 0.9374], ["O", 0.0862, 0.6379, 0.7088], ["O", 0.5989, 0.1458, 0.7641], ["Lu", 0.1581, 0.6397, 0.8734], ["Lu", 0.0579, 0.7734, 0.7432], ["O", 0.7189, 0.0388, 0.8153], ["Lu", 0.961, 0.2964, 0.9401], ["Lu", 0.4873, 0.9501, 0.7408], ["O", 0.665, 0.8143, 0.6546], ["O", 0.9591, 0.1109, 0.8563], ["O", 0.51, 0.3653, 0.9089], ["Lu", 0.5349, 0.1962, 0.9331], ["O", 0.1714, 0.1943, 0.9], ["Lu", 0.6506, 0.9791, 0.6787], ["O", 0.3442, 0.6749, 0.6532], ["Si", 0.5539, 0.3878, 0.7807], ["Lu", 0.9945, 0.1807, 0.6772], ["O", 0.4815, 0.4971, 0.9593], ["O", 0.8069, 0.5273, 0.8994], ["O", 0.8259, 0.448, 0.7012], ["O", 0.2028, 0.2894, 0.814], ["Lu", 0.75, 0.1217, 0.8708], ["O", 0.5212, 0.2503, 0.6971], ["Lu", 0.2156, 0.1011, 0.7989], ["O", 0.8252, 0.1174, 0.9622], ["O", 0.2325, 0.5913, 0.8001], ["Lu", 0.3203, 0.3326, 0.9336], ["O", 0.3377, 0.7806, 0.8496], ["O", 0.0128, 0.5184, 0.6561], ["O", 0.4601, 0.9035, 0.792], ["Lu", 0.6658, 0.4864, 0.6795], ["O", 0.553, 0.7583, 0.8229], ["Lu", 0.4044, 0.9836, 0.8688], ["O", 0.6448, 0.317, 0.6492], ["Lu", 0.1668, 0.9746, 0.9303], ["O", 0.8248, 0.9869, 0.703], ["Si", 0.6013, 0.8878, 0.8004], ["Si", 0.5105, 0.1861, 0.6646], ["Lu", 0.6766, 0.2822, 0.7296], ["O", 0.9842, 0.4807, 0.9618], ["O", 0.2949, 0.9276, 0.715], ["O", 0.1819, 0.9102, 0.7763], ["Lu", 0.4555, 0.616, 0.6826], ["O", 0.0169, 0.4673, 0.9044], ["O", 0.7697, 0.6009, 0.8437], ["Lu", 0.4832, 0.8434, 0.9369], ["O", 0.8993, 0.1165, 0.9081], ["O", 0.8655, 0.7724, 0.7547], ["Lu", 0.9327, 0.9908, 0.7425], ["O", 0.3275, 0.6887, 0.9039], ["O", 0.1086, 0.419, 0.7557], ["O", 0.1615, 0.8292, 0.9603], ["O", 0.1663, 0.3139, 0.6537], ["O", 0.0147, 0.0032, 0.6561], ["Lu", 0.2003, 0.0133, 0.6838], ["Lu", 0.1428, 0.6512, 0.9393], ["O", 0.3167, 0.0173, 0.8282], ["Si", 0.1458, 0.3782, 0.7242], ["O", 0.5889, 0.1471, 0.8529], ["O", 0.0326, 0.0156, 0.9598], ["O", 0.9658, 0.376, 0.8033], ["O", 0.0294, 0.6081, 0.7772], ["O", 0.5067, 0.0392, 0.6551], ["Lu", 0.8677, 0.5085, 0.8208], ["O", 0.8304, 0.7243, 0.9586], ["Lu", 0.9101, 0.7307, 0.8767], ["O", 0.4216, 0.5169, 0.8573], ["Lu", 0.4994, 0.7323, 0.8702], ["O", 0.8176, 0.1457, 0.653], ["O", 0.0209, 0.3751, 0.702], ["Lu", 0.2715, 0.7674, 0.6842], ["O", 0.6523, 0.6487, 0.7053], ["Si", 0.9828, 0.4957, 0.6906], ["O", 0.6442, 0.8548, 0.7674], ["O", 0.5816, 0.9404, 0.8904], ["Lu", 0.2334, 0.8004, 0.8092], ["Lu", 0.8385, 0.9353, 0.9407], ["O", 0.3223, 0.687, 0.9621], ["O", 0.1855, 0.8582, 0.6555], ["Lu", 0.5884, 0.4886, 0.8702], ["Lu", 0.3589, 0.5027, 0.8142], ["O", 0.5071, 0.0206, 0.9591], ["O", 0.3595, 0.041, 0.9078], ["O", 0.5078, 0.4942, 0.6542], ["O", 0.0247, 0.9082, 0.7116], ["Si", 0.0849, 0.4979, 0.7829], ["O", 0.9744, 0.935, 0.8973], ["O", 0.6662, 0.3713, 0.9602], ["O", 0.6318, 0.4417, 0.7492], ["O", 0.6565, 0.3721, 0.8042], ["Lu", 0.9782, 0.1886, 0.8129], ["Lu", 0.8405, 0.8244, 0.6799], ["O", 0.6402, 0.0949, 0.7123], ["O", 0.101, 0.7588, 0.9001], ["O", 0.4711, 0.8082, 0.7043], ["O", 0.6375, 0.8242, 0.9591], ["Si", 0.0143, 0.0976, 0.8888], ["Lu", 0.6538, 0.6637, 0.7522], ["O", 0.3357, 0.1724, 0.9568], ["O", 0.3601, 0.163, 0.6525], ["O", 0.2996, 0.4883, 0.7138]]}, "structure_after_r2scan": {"lattice_angstrom": [[9.567, 5.524, 0.0], [-9.567, 5.524, 0.0], [0.0, 0.0, 45.677]], "sites_fractional": [["Ga", 0.9987, 0.4971, 0.6168], ["Ga", 0.1644, 0.8336, 0.6141], ["Ga", 0.0004, 0.9999, 0.6141], ["Ga", 0.167, 0.3324, 0.6152], ["Ga", 0.3311, 0.6628, 0.6137], ["Ga", 0.332, 0.167, 0.6114], ["Ga", 0.4979, 0.4975, 0.6151], ["Ga", 0.6632, 0.8299, 0.6156], ["Ga", 0.498, 0.0014, 0.6134], ["Ga", 0.6656, 0.3326, 0.6097], ["Ga", 0.8308, 0.6631, 0.6146], ["Ga", 0.8286, 0.164, 0.6148], ["N", 0.1631, 0.6646, 0.6012], ["N", 0.3321, 0.9985, 0.5994], ["N", 0.1652, 0.1643, 0.5995], ["N", 0.333, 0.4981, 0.6], ["N", 0.499, 0.8348, 0.601], ["N", 0.4979, 0.3339, 0.5986], ["N", 0.6648, 0.6653, 0.6006], ["N", 0.8312, 0.9972, 0.6009], ["N", 0.6645, 0.1639, 0.5991], ["N", 0.8354, 0.4996, 0.6004], ["N", 0.997, 0.8311, 0.6005], ["N", 0.997, 0.332, 0.6012], ["Ga", 0.1657, 0.666, 0.5581], ["Ga", 0.3332, 0.9995, 0.557], ["Ga", 0.166, 0.1666, 0.5572], ["Ga", 0.3334, 0.4992, 0.5577], ["Ga", 0.5004, 0.8336, 0.5578], ["Ga", 0.4992, 0.3342, 0.5566], ["Ga", 0.6663, 0.6665, 0.5579], ["Ga", 0.8329, 0.9994, 0.558], ["Ga", 0.6668, 0.1656, 0.5567], ["Ga", 0.8353, 0.5012, 0.5574], ["Ga", 0.9994, 0.8332, 0.5577], ["Ga", 0.9997, 0.3336, 0.5583], ["N", 0.0, 0.5, 0.5434], ["N", 0.1667, 0.8333, 0.5434], ["N", 0.0, 0.0, 0.5434], ["N", 0.1667, 0.3333, 0.5434], ["N", 0.3333, 0.6667, 0.5434], ["N", 0.3333, 0.1667, 0.5434], ["N", 0.5, 0.5, 0.5434], ["N", 0.6667, 0.8333, 0.5434], ["N", 0.5, 0.0, 0.5434], ["N", 0.6667, 0.3333, 0.5434], ["N", 0.8333, 0.6667, 0.5434], ["N", 0.8333, 0.1667, 0.5434], ["Ga", 0.0, 0.5, 0.5005], ["Ga", 0.1667, 0.8333, 0.5005], ["Ga", 0.0, 0.0, 0.5005], ["Ga", 0.1667, 0.3333, 0.5005], ["Ga", 0.3333, 0.6667, 0.5005], ["Ga", 0.3333, 0.1667, 0.5005], ["Ga", 0.5, 0.5, 0.5005], ["Ga", 0.6667, 0.8333, 0.5005], ["Ga", 0.5, 0.0, 0.5005], ["Ga", 0.6667, 0.3333, 0.5005], ["Ga", 0.8333, 0.6667, 0.5005], ["Ga", 0.8333, 0.1667, 0.5005], ["N", 0.1667, 0.6667, 0.4865], ["N", 0.3333, 1.0, 0.4865], ["N", 0.1667, 0.1667, 0.4865], ["N", 0.3333, 0.5, 0.4865], ["N", 0.5, 0.8333, 0.4865], ["N", 0.5, 0.3333, 0.4865], ["N", 0.6667, 0.6667, 0.4865], ["N", 0.8333, 1.0, 0.4865], ["N", 0.6667, 0.1667, 0.4865], ["N", 0.8333, 0.5, 0.4865], ["N", 0.0, 0.8333, 0.4865], ["N", 1.0, 0.3333, 0.4865], ["Ga", 0.1667, 0.6667, 0.4437], ["Ga", 0.3333, 1.0, 0.4437], ["Ga", 0.1667, 0.1667, 0.4437], ["Ga", 0.3333, 0.5, 0.4437], ["Ga", 0.5, 0.8333, 0.4437], ["Ga", 0.5, 0.3333, 0.4437], ["Ga", 0.6667, 0.6667, 0.4437], ["Ga", 0.8333, 1.0, 0.4437], ["Ga", 0.6667, 0.1667, 0.4437], ["Ga", 0.8333, 0.5, 0.4437], ["Ga", 0.0, 0.8333, 0.4437], ["Ga", 1.0, 0.3333, 0.4437], ["N", 0.0, 0.5, 0.4297], ["N", 0.1667, 0.8333, 0.4297], ["N", 0.0, 0.0, 0.4297], ["N", 0.1667, 0.3333, 0.4297], ["N", 0.3333, 0.6667, 0.4297], ["N", 0.3333, 0.1667, 0.4297], ["N", 0.5, 0.5, 0.4297], ["N", 0.6667, 0.8333, 0.4297], ["N", 0.5, 0.0, 0.4297], ["N", 0.6667, 0.3333, 0.4297], ["N", 0.8333, 0.6667, 0.4297], ["N", 0.8333, 0.1667, 0.4297], ["Ga", 0.0, 0.5, 0.3868], ["Ga", 0.1667, 0.8333, 0.3868], ["Ga", 0.0, 0.0, 0.3868], ["Ga", 0.1667, 0.3333, 0.3868], ["Ga", 0.3333, 0.6667, 0.3868], ["Ga", 0.3333, 0.1667, 0.3868], ["Ga", 0.5, 0.5, 0.3868], ["Ga", 0.6667, 0.8333, 0.3868], ["Ga", 0.5, 0.0, 0.3868], ["Ga", 0.6667, 0.3333, 0.3868], ["Ga", 0.8333, 0.6667, 0.3868], ["Ga", 0.8333, 0.1667, 0.3868], ["N", 0.1667, 0.6667, 0.3728], ["N", 0.3333, 1.0, 0.3728], ["N", 0.1667, 0.1667, 0.3728], ["N", 0.3333, 0.5, 0.3728], ["N", 0.5, 0.8333, 0.3728], ["N", 0.5, 0.3333, 0.3728], ["N", 0.6667, 0.6667, 0.3728], ["N", 0.8333, 1.0, 0.3728], ["N", 0.6667, 0.1667, 0.3728], ["N", 0.8333, 0.5, 0.3728], ["N", 0.0, 0.8333, 0.3728], ["N", 1.0, 0.3333, 0.3728], ["H", 0.3333, 1.0, 0.3505], ["H", 0.1667, 0.1667, 0.3505], ["H", 0.3333, 0.5, 0.3505], ["H", 0.5, 0.8333, 0.3505], ["H", 0.6667, 0.6667, 0.3505], ["H", 0.6667, 0.1667, 0.3505], ["H", 0.8333, 0.5, 0.3505], ["H", 0.0, 0.8333, 0.3505], ["H", 1.0, 0.3333, 0.3505], ["Ga", 0.9969, 0.4975, 0.0017], ["Ga", 0.1679, 0.8336, 0.0003], ["Ga", 0.0099, 0.0042, 0.0001], ["Ga", 0.1683, 0.3362, 0.9994], ["Ga", 0.3335, 0.6698, 0.0016], ["Ga", 0.3362, 0.1685, 0.9984], ["Ga", 0.4982, 0.5009, 0.9995], ["Ga", 0.6623, 0.8299, 0.0002], ["Ga", 0.5033, 0.0055, 0.9997], ["Ga", 0.6708, 0.3416, 0.9999], ["Ga", 0.8378, 0.6791, 0.9988], ["Ga", 0.8303, 0.1562, 0.0014], ["N", 0.1646, 0.6661, 0.0148], ["N", 0.3349, 0.0025, 0.0133], ["N", 0.1729, 0.1723, 0.0136], ["N", 0.3332, 0.5021, 0.014], ["N", 0.5016, 0.8385, 0.0145], ["N", 0.4996, 0.334, 0.0136], ["N", 0.6648, 0.6656, 0.0139], ["N", 0.8352, 0.9919, 0.0145], ["N", 0.6702, 0.1721, 0.0137], ["N", 0.8353, 0.5089, 0.0138], ["N", 0.0048, 0.837, 0.0146], ["N", 0.9983, 0.3289, 0.0141], ["Ga", 0.1663, 0.6669, 0.0571], ["Ga", 0.3336, 0.0007, 0.0564], ["Ga", 0.1679, 0.1676, 0.0565], ["Ga", 0.3334, 0.5, 0.0567], ["Ga", 0.5007, 0.8345, 0.057], ["Ga", 0.4994, 0.3332, 0.0563], ["Ga", 0.6665, 0.6663, 0.0565], ["Ga", 0.8337, 0.9982, 0.0569], ["Ga", 0.667, 0.1676, 0.0566], ["Ga", 0.8333, 0.5017, 0.0565], ["Ga", 0.0002, 0.8334, 0.0568], ["Ga", 0.0001, 0.3326, 0.0568], ["N", 0.0, 0.5, 0.0709], ["N", 0.1667, 0.8333, 0.0709], ["N", 0.0, 0.0, 0.0709], ["N", 0.1667, 0.3333, 0.0709], ["N", 0.3333, 0.6667, 0.0709], ["N", 0.3333, 0.1667, 0.0709], ["N", 0.5, 0.5, 0.0709], ["N", 0.6667, 0.8333, 0.0709], ["N", 0.5, 0.0, 0.0709], ["N", 0.6667, 0.3333, 0.0709], ["N", 0.8333, 0.6667, 0.0709], ["N", 0.8333, 0.1667, 0.0709], ["Ga", 0.0, 0.5, 0.1137], ["Ga", 0.1667, 0.8333, 0.1137], ["Ga", 0.0, 0.0, 0.1137], ["Ga", 0.1667, 0.3333, 0.1137], ["Ga", 0.3333, 0.6667, 0.1137], ["Ga", 0.3333, 0.1667, 0.1137], ["Ga", 0.5, 0.5, 0.1137], ["Ga", 0.6667, 0.8333, 0.1137], ["Ga", 0.5, 0.0, 0.1137], ["Ga", 0.6667, 0.3333, 0.1137], ["Ga", 0.8333, 0.6667, 0.1137], ["Ga", 0.8333, 0.1667, 0.1137], ["N", 0.1667, 0.6667, 0.1277], ["N", 0.3333, 1.0, 0.1277], ["N", 0.1667, 0.1667, 0.1277], ["N", 0.3333, 0.5, 0.1277], ["N", 0.5, 0.8333, 0.1277], ["N", 0.5, 0.3333, 0.1277], ["N", 0.6667, 0.6667, 0.1277], ["N", 0.8333, 1.0, 0.1277], ["N", 0.6667, 0.1667, 0.1277], ["N", 0.8333, 0.5, 0.1277], ["N", 0.0, 0.8333, 0.1277], ["N", 1.0, 0.3333, 0.1277], ["Ga", 0.1667, 0.6667, 0.1706], ["Ga", 0.3333, 1.0, 0.1706], ["Ga", 0.1667, 0.1667, 0.1706], ["Ga", 0.3333, 0.5, 0.1706], ["Ga", 0.5, 0.8333, 0.1706], ["Ga", 0.5, 0.3333, 0.1706], ["Ga", 0.6667, 0.6667, 0.1706], ["Ga", 0.8333, 1.0, 0.1706], ["Ga", 0.6667, 0.1667, 0.1706], ["Ga", 0.8333, 0.5, 0.1706], ["Ga", 0.0, 0.8333, 0.1706], ["Ga", 1.0, 0.3333, 0.1706], ["N", 0.0, 0.5, 0.1846], ["N", 0.1667, 0.8333, 0.1846], ["N", 0.0, 0.0, 0.1846], ["N", 0.1667, 0.3333, 0.1846], ["N", 0.3333, 0.6667, 0.1846], ["N", 0.3333, 0.1667, 0.1846], ["N", 0.5, 0.5, 0.1846], ["N", 0.6667, 0.8333, 0.1846], ["N", 0.5, 0.0, 0.1846], ["N", 0.6667, 0.3333, 0.1846], ["N", 0.8333, 0.6667, 0.1846], ["N", 0.8333, 0.1667, 0.1846], ["Ga", 0.0, 0.5, 0.2274], ["Ga", 0.1667, 0.8333, 0.2274], ["Ga", 0.0, 0.0, 0.2274], ["Ga", 0.1667, 0.3333, 0.2274], ["Ga", 0.3333, 0.6667, 0.2274], ["Ga", 0.3333, 0.1667, 0.2274], ["Ga", 0.5, 0.5, 0.2274], ["Ga", 0.6667, 0.8333, 0.2274], ["Ga", 0.5, 0.0, 0.2274], ["Ga", 0.6667, 0.3333, 0.2274], ["Ga", 0.8333, 0.6667, 0.2274], ["Ga", 0.8333, 0.1667, 0.2274], ["N", 0.1667, 0.6667, 0.2415], ["N", 0.3333, 1.0, 0.2415], ["N", 0.1667, 0.1667, 0.2415], ["N", 0.3333, 0.5, 0.2415], ["N", 0.5, 0.8333, 0.2415], ["N", 0.5, 0.3333, 0.2415], ["N", 0.6667, 0.6667, 0.2415], ["N", 0.8333, 1.0, 0.2415], ["N", 0.6667, 0.1667, 0.2415], ["N", 0.8333, 0.5, 0.2415], ["N", 0.0, 0.8333, 0.2415], ["N", 1.0, 0.3333, 0.2415], ["H", 0.3333, 1.0, 0.2638], ["H", 0.1667, 0.1667, 0.2638], ["H", 0.3333, 0.5, 0.2638], ["H", 0.5, 0.8333, 0.2638], ["H", 0.6667, 0.6667, 0.2638], ["H", 0.6667, 0.1667, 0.2638], ["H", 0.8333, 0.5, 0.2638], ["H", 0.0, 0.8333, 0.2638], ["H", 1.0, 0.3333, 0.2638], ["O", 0.1066, 0.1977, 0.7193], ["Si", 0.8697, 0.4098, 0.8934], ["O", 0.0803, 0.6846, 0.8375], ["O", 0.5954, 0.5575, 0.7944], ["O", 0.1678, 0.3369, 0.9583], ["O", 0.8743, 0.3745, 0.8591], ["Lu", 0.5754, 0.1314, 0.8059], ["O", 0.0568, 0.06, 0.781], ["O", 0.8194, 0.6494, 0.655], ["O", 0.4375, 0.304, 0.7966], ["O", 0.6914, 0.6748, 0.8933], ["O", 0.7662, 0.2596, 0.9091], ["Lu", 0.6806, 0.5436, 0.9369], ["O", 0.0798, 0.623, 0.709], ["O", 0.4821, 0.1359, 0.7641], ["Lu", 0.1779, 0.6332, 0.8727], ["Lu", 0.0661, 0.7631, 0.7413], ["O", 0.7529, 0.0826, 0.8062], ["Lu", 0.9738, 0.2945, 0.9403], ["Lu", 0.4328, 0.9408, 0.7422], ["O", 0.6532, 0.8197, 0.6565], ["O", 0.9592, 0.0995, 0.8557], ["O", 0.5199, 0.3633, 0.9081], ["Lu", 0.546, 0.1942, 0.932], ["O", 0.1804, 0.1904, 0.899], ["Lu", 0.6439, 0.9826, 0.6846], ["O", 0.3354, 0.6619, 0.6533], ["Si", 0.5898, 0.4133, 0.7836], ["Lu", 0.9879, 0.175, 0.6768], ["O", 0.4907, 0.4947, 0.9589], ["O", 0.8239, 0.5244, 0.9008], ["O", 0.8155, 0.4278, 0.7038], ["O", 0.2113, 0.2626, 0.8196], ["Lu", 0.7671, 0.1234, 0.8714], ["O", 0.5135, 0.2386, 0.6975], ["Lu", 0.2656, 0.096, 0.7914], ["O", 0.8358, 0.1174, 0.9624], ["O", 0.2718, 0.5781, 0.7965], ["Lu", 0.3297, 0.3308, 0.933], ["O", 0.3632, 0.7759, 0.8484], ["O", 0.0016, 0.5029, 0.6577], ["O", 0.5008, 0.905, 0.7884], ["Lu", 0.6659, 0.4854, 0.6805], ["O", 0.6334, 0.8281, 0.8279], ["Lu", 0.4168, 0.9786, 0.8672], ["O", 0.6384, 0.3156, 0.6498], ["Lu", 0.1767, 0.9742, 0.9292], ["O", 0.824, 0.9879, 0.7043], ["Si", 0.6519, 0.9135, 0.7981], ["Si", 0.5028, 0.183, 0.6644], ["Lu", 0.6483, 0.2704, 0.733], ["O", 0.9962, 0.48, 0.9617], ["O", 0.2691, 0.9159, 0.7119], ["O", 0.2279, 0.8891, 0.7712], ["Lu", 0.4552, 0.6187, 0.6839], ["O", 0.032, 0.4629, 0.9042], ["O", 0.7904, 0.582, 0.844], ["Lu", 0.4923, 0.8453, 0.9361], ["O", 0.9131, 0.1154, 0.908], ["O", 0.8833, 0.7591, 0.7568], ["Lu", 0.9322, 0.978, 0.7436], ["O", 0.3414, 0.6908, 0.9039], ["O", 0.1128, 0.381, 0.7577], ["O", 0.1634, 0.8265, 0.9598], ["O", 0.1604, 0.3105, 0.6538], ["O", 0.0061, 0.9994, 0.6554], ["Lu", 0.1855, 0.0103, 0.6826], ["Lu", 0.1518, 0.6515, 0.9384], ["O", 0.3471, 0.0089, 0.8238], ["Si", 0.1501, 0.3616, 0.7238], ["O", 0.6031, 0.1436, 0.8523], ["O", 0.0375, 0.0101, 0.9597], ["O", 0.0085, 0.3774, 0.8078], ["O", 0.0576, 0.5937, 0.7767], ["O", 0.5032, 0.0374, 0.6564], ["Lu", 0.8986, 0.5015, 0.82], ["O", 0.8321, 0.7213, 0.9592], ["Lu", 0.9216, 0.7239, 0.8766], ["O", 0.4461, 0.5257, 0.8549], ["Lu", 0.5272, 0.7413, 0.8678], ["O", 0.8065, 0.143, 0.6548], ["O", 0.0199, 0.3634, 0.7042], ["Lu", 0.2558, 0.7563, 0.6817], ["O", 0.657, 0.6525, 0.7057], ["Si", 0.9728, 0.4771, 0.6923], ["O", 0.7146, 0.8744, 0.7695], ["O", 0.5982, 0.9414, 0.8914], ["Lu", 0.2628, 0.7829, 0.8073], ["Lu", 0.8453, 0.9315, 0.9401], ["O", 0.3302, 0.6916, 0.9622], ["O", 0.1758, 0.8548, 0.6542], ["Lu", 0.603, 0.4856, 0.8693], ["Lu", 0.3734, 0.4599, 0.8128], ["O", 0.5142, 0.0216, 0.9592], ["O", 0.3708, 0.0359, 0.9067], ["O", 0.5074, 0.4949, 0.6553], ["O", 0.0105, 0.8902, 0.7106], ["Si", 0.1137, 0.4844, 0.7831], ["O", 0.9858, 0.9315, 0.8968], ["O", 0.671, 0.3672, 0.9601], ["O", 0.6118, 0.4398, 0.7485], ["O", 0.7018, 0.3654, 0.7947], ["Lu", 0.0039, 0.1746, 0.8111], ["Lu", 0.8319, 0.8228, 0.6795], ["O", 0.6308, 0.0808, 0.7234], ["O", 0.114, 0.7545, 0.8983], ["O", 0.4517, 0.8053, 0.7052], ["O", 0.645, 0.8262, 0.9592], ["Si", 0.0232, 0.0927, 0.8876], ["Lu", 0.6742, 0.6694, 0.7532], ["O", 0.3417, 0.169, 0.9561], ["O", 0.3538, 0.1612, 0.6523], ["O", 0.3019, 0.4811, 0.7147]]}, "definitions": "The barrier for holes is the channel's valence edge less the insulator's, and that for electrons is the insulator's conduction edge less the channel's. By our own rule, the glass's valence edge passes over one filled level for every 20 anions, which in oxides usually puts it 0.2 to 0.7 eV under the highest, and with nitrogen can put it further. Its conduction edge passes over up to as many empty levels that are spread over fewer than ten atoms.", "run_times": ["r²SCAN and HSE06 on the channel's crystal (4 atoms): 11 s on 16 vCPUs (Intel Xeon).", "melt, quench and vibrations of the glass with PET-MAD, 6 runs (104 atoms): 1,004 to 2,505 s each on 4 vCPUs (AMD EPYC, Intel Xeon).", "r²SCAN relaxation of the glass in the DFT code, 6 runs (104 atoms): 158 to 762 s each on 16 vCPUs (AMD EPYC, Intel Xeon).", "levels of the glass in the DFT code, once with HSE06 and twice with dielectric-dependent PBE0, 6 runs (104 atoms): 435 to 1,070 s each on 16 vCPUs (AMD EPYC, Intel Xeon).", "melt and quench of the insulator on the channel with PET-MAD, 10 runs (281 atoms): 891 to 1,695 s each on 16 vCPUs (AMD EPYC, Intel Xeon).", "r²SCAN relaxation of the stack in the DFT code, 10 runs (371 atoms): 471 to 1,704 s each on 16 vCPUs (Intel Xeon)."]}